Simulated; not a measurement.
{"formula": "NiPtBi4", "space_group": "P2_1/c", "property": "optical response and colour of a metal", "method": {"name": "r²SCAN+rVV10", "program": "dft", "known_error": "In our tests on 21 metals, its reflectance near 633 nm missed the measured one by 4 percentage points in the median, but by 19 to 28 in copper, TiN and AuAl₂, and in an earlier test by 38 in VN."}, "notes": ["The spectrum is that of independent particles, without local fields or spin–orbit coupling. The free electrons' damping isn't calculated, but taken as 0.1 eV. The transitions between bands are smeared by 0.1 eV, and their lifetimes, which would smooth peaks and dips, are left out.", "A reflectance is a flat surface's at normal incidence, and the colour is that of its mirror reflection in daylight. They and ε are means over polarisations. The film is free-standing and has that mean ε, and the sunlight is AM1.5G. The sphere is far smaller than the wavelength, and a value for a range is a mean over photon energy.", "The lowest plasmon is taken as the first energy at which ε₁ rises through zero with an ε₂ under 2, or under 5 if that zero is sharp. The strongest peak of energy loss can lie far higher. Over 8 eV ε₁ often grazes zero, so the plasmon can be many eV wide, and another zero could have counted. Its energy hasn't been tested against measurement."], "structure": {"cell": {"a": 6.623, "b": 6.619, "c": 6.617, "beta": 90.59}, "sites": [["Ni", "2a", 0, 0, 0], ["Pt", "2d", 0.5, 0, 0.5], ["Bi", "4e", 0.1251, 0.137, 0.6382], ["Bi", "4e", 0.3591, 0.6265, 0.6252]], "relaxed_in": "r²SCAN+rVV10", "starting_structure": "a calculated one from the Alexandria database"}, "values": {"unscreened_plasma_energy_of_free_electrons_eV": 3.33, "least_unscreened_plasma_energy_over_polarisations_eV": 3.25, "polarisation_of_plasmon_and_onset": "none, as they are those of the mean ε", "lowest_plasmon_eV": 15.27, "interband_onset_eV": null, "reflectance_percent": {"450 nm": 66, "550 nm": 67, "633 nm": 68, "650 nm": 68}, "permittivity_at_633_nm": {"ε1": -11, "ε2": 34}, "interband_ε2": {"0.5 eV": 82, "0.75 eV": 68, "1 eV": 64, "1.25 eV": 51, "1.5 eV": 49, "2 eV": 32, "3 eV": 15, "5 eV": 6.1}, "plasmonic_quality_−ε1/ε2_at_633_nm": 0.32, "colour_CIELAB": {"L*": 85, "a*": 1, "b*": 1, "C*": 1}, "sunlight_absorbed_by_an_opaque_piece_percent": 32, "daylight_through_a_10_nm_film_percent": 14, "width_of_hyperbolic_range_eV": 0.0, "absorption_of_a_small_sphere_in_water_um2_per_um3": {"400 to 700 nm": 11, "700 to 1350 nm": 2.9}, "mean_interband_ε2_from_800_to_2500_nm": 62}, "ground_state": {"method": "r²SCAN+rVV10", "program": "dft", "energy_above_hull_meV_per_atom": 27, "magnetic_order": "none"}, "notes_on_the_results": {"notes": ["The free electrons' plasma energy is 3.33 eV (3.4 at 13° from c, 3.4 along b and 3.2 at 13° from a). The mean ε₁ first rises through zero at 0.47 eV, but with an ε₂ of 95 that is too damped to count as a plasmon. The lowest zero that is sharp, or has little loss, is the plasmon at 15.27 eV.", "The mean ε₂ of the transitions between bands is already over 1 at 0.3 eV, the lowest energy that is looked at, so no onset is given. A clear window, in which it stays under 1 just above the plasmon, is looked for only where the plasmon lies under 5 eV.", "At 633 nm, depending on the polarisation, the reflectance runs from 66 to 69%, a contrast of 3 points.", "The absorption of a small sphere of it in water has no strong, clear peak between 0.5 and 5 eV, but rises to 88 μm² per μm³ by 5 eV. The sphere's plasmon needs ε₁ near −3.5 and a small ε₂.", "From 0.99 eV to 1.26 eV, ε₁ is negative for one polarisation and positive for another, and that is the widest of several such stretches. But to count as hyperbolic it has to be larger in size than ε₂ in both, and no such range is 0.05 eV wide. Within that stretch it comes nearest at 1.14 eV, where ε is −2.5 + 55i at 28° from c and 2.5 + 54i along b."]}, "run_times": {"this_property": ["r²SCAN+rVV10 single point with independent-particle optics (12 atoms, 200 k-points, 100-point k-mesh for the optics, 199 bands, k·p interpolation between the k-points): 52 s on 16 vCPUs (AMD EPYC)."]}}